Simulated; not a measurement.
{"step": "NH3* → NH2* + H*", "covered_by": "(EtCp)*, 4 in the cell, or 2.3 a nm²", "abbreviations": {"EtCp": "ethylcyclopentadienyl, C7H9"}, "face": "Mo(110)", "about": "Part of a network of reactions for the thermal atomic layer deposition of Mo on itself. The slab was cut from the crystal at rev-vdW-DF2's lattice (a = 3.149 Å), and is 6.7 Å thick, with its lowest 50% of atoms held. In rev-vdW-DF2's tests of this slab with Cl, CO and an adatom, a finer k-mesh than the energies' moved an energy of adsorption by up to 0.03 eV (1.5%), a wider cell (where the site was the same) by 0.02 eV (0.8%), and more held layers by 0.02 eV (0.9%), where the percentages are of those energies' mean size. ", "method": "Plane-wave PAW DFT in our DFT code. rev-vdW-DF2 made the structures and vibrations, from starts that learned potentials proposed, and r²SCAN+rVV10, optB88-vdW and RPBE are single points on those structures. optB88-vdW is close kin to rev-vdW-DF2, so their agreement shows little. RPBE has no dispersion, so it binds large fragments too weakly, to the slab and to each other. A star marks what is adsorbed. Energies are electronic, with no zero-point energy unless they say so. PET-MAD ran with D3 dispersion. The slab is Mo100, with its lowest 50 atoms held, in a cell of 1.75 nm² by 25 Å, with a dipole correction. Its k-mesh is 2×2 shifted for structures and 3×3 for energies, which are extrapolated from a Gaussian smearing of 0.2 eV. Each energy had a search for lower electronic states. rev-vdW-DF2's also tested for a magnet, and the other methods have spin only where it found one. In a bond or a structure the slab's atoms are marked (s) and the layer's (l), and z is from the slab's highest atom under the layer alone. Atoms count as bonded within 1.22 times the sum of their covalent radii plus 0.1 Å, and hollows of different stacking aren't told apart. Wavenumbers are with the slab held still, so by the reduced mass the stretch of a bond to one of its atoms is too low, by up to about half where that atom is much the lighter. The layer is held still too, so the stretch of a heavy atom's bond to one of its light atoms can be several times too low. The layer's copies are spectators, and whatever the equation names is added to them. Every structure has that same count, which stay whole on the slab but are arranged anew, and its energy is taken against the layer alone, as its own search arranged it, which needn't be the lowest way. What is added can squeeze the spectators into the rest of a small cell, which can cost more than on a wide face at this coverage. Only a metal atom that is added, bare or in a complex, may bond to spectators, and not if one of its ligands is their like. Any other bond to one counts as another species, and so as another step. Whether such a layer would form, or last at a process's temperature, isn't tested here. Each reactant and product is at its lowest found, in a cell of its own with the whole layer.", "the_layer_alone_in_rev-vdW-DF2": {"copies_by_their_bonds": {"C to 1 Mo; C to 2 Mo (×4)": 3, "C to 1 Mo (×2); C to 2 Mo; C to 3 Mo (×2)": 1}}, "search": "The learned potential PET-MAD began 18 scans and 40 guesses with the bonds half made, tried tops in 80 further arrangements of the spectators, and refined the lowest. DFT tried 3 of its lowest paths, and a lower one may exist. Moves between sites, of the spectators too, are taken to be faster than the step.", "known_errors": ["Against 15 barriers of small molecules on Ru, Rh, Ir and NiAl, derived from measurements (three are those of functionals that match molecular beams, one of them RPBE), the mean absolute error was 0.41 eV (46% of the mean size) in rev-vdW-DF2, 0.50 (55%) in r²SCAN+rVV10, 0.35 (39%) in optB88-vdW and 0.16 (18%) in RPBE. On average rev-vdW-DF2 put the 7 from the gas 0.56 eV (77%) too low, the 5 splittings on the surface 0.29 eV (31%) too low and the 3 recombinations 0.28 eV (22%) too high. In rev-vdW-DF2, 29 differences between them of over 0.2 eV (0.87 on average) were 58% off, and 86% had the right sign. So rev-vdW-DF2 missed our pass mark (0.2 eV and 25%, with differences under 50% off and 85% right in sign). RPBE met it. Trends between faces are barely tested. No measured case had a halogen, a precursor or a large ligand, or was on Mo or a silicide.", "That check is of clean faces. Among spectators only two values were checked, water's binding among O on Ru and CO's barrier to burning among O on Rh (with 0.44 of a layer, against the measured 0.5), and the mean absolute error was 0.18 eV (20% of the mean size) in rev-vdW-DF2, 0.33 (37%) in r²SCAN+rVV10, 0.18 (21%) in optB88-vdW and 0.27 (30%) in RPBE. These are too few for a pass.", "A lower arrangement may exist. A fragment that is no step's reactant has seldom had such a start.", "Of 161 random states and tops on covered faces, a search twice as long from another seed found one lower by over 0.1 eV for 29 (18%), by 1.12 eV at most, and only a higher one for 25. It found one for 1 of the 2 that had none.", "In 14 random cases with no spin in the narrower cells, VASP's r²SCAN+rVV10 gave the saddles' heights over their two ends within 0.008 eV of this program's on average (1.0% of their mean size), and 0.04 eV at worst."], "outcome": "The top is a saddle that was converged on DFT's forces, with a negative curvature along its mode. DFT relaxations from its two sides gave the structures before and after it. Those could stop at 0.05 eV/Å, so either may be a shelf and no true minimum.", "top_above_the_reactants_eV": {"covered": {"rev-vdW-DF2": 0.55, "r²SCAN+rVV10": 0.64, "optB88-vdW": 0.66, "RPBE": 0.61, "range": "0.11 eV, 18% of their mean size (0.11 eV without RPBE)"}, "clean": {"rev-vdW-DF2": 0.76, "r²SCAN+rVV10": 0.78, "optB88-vdW": 0.82, "RPBE": 0.92}}, "top_above_the_free_molecule_eV": {"covered": {"rev-vdW-DF2": 0.03, "r²SCAN+rVV10": -0.02, "optB88-vdW": 0.08, "RPBE": 0.81, "range": "0.83 eV, 353% of their mean size (0.10 eV without RPBE)", "signs": "too near zero to tell"}, "clean": {"rev-vdW-DF2": -0.35, "r²SCAN+rVV10": -0.44, "optB88-vdW": -0.3, "RPBE": 0.26}}, "top_above_the_products_eV": {"covered": {"rev-vdW-DF2": 1.68, "r²SCAN+rVV10": 1.9, "optB88-vdW": 1.73, "RPBE": 1.24, "range": "0.66 eV, 40% of their mean size (0.22 eV without RPBE)"}, "clean": {"rev-vdW-DF2": 1.59, "r²SCAN+rVV10": 1.68, "optB88-vdW": 1.64, "RPBE": 1.57}}, "reaction_energy_eV": {"covered": {"rev-vdW-DF2": -1.13, "r²SCAN+rVV10": -1.26, "optB88-vdW": -1.07, "RPBE": -0.63, "range": "0.63 eV, 62% of their mean size (0.19 eV without RPBE)", "signs": "agree"}, "clean": {"rev-vdW-DF2": -0.83, "r²SCAN+rVV10": -0.9, "optB88-vdW": -0.82, "RPBE": -0.65}}, "rise_of_the_top_from_the_clean_face_eV": {"rev-vdW-DF2": 0.38, "r²SCAN+rVV10": 0.42, "optB88-vdW": 0.38, "RPBE": 0.55, "range": "0.17 eV, 39% of their mean size (0.04 eV without RPBE)", "signs": "agree"}, "rates": {"about": "By transition-state theory, at kT/h over the highest in free energy of the top and the two sides, with no tunnelling, diffusion or count of equivalent paths. Where two fragments meet, a constant is per site, and is to be multiplied by both coverages. The adsorbate's atoms vibrate harmonically on a rigid slab, with imaginary modes and those under 50 cm⁻¹ raised to that, which understates the entropy of what is loosely bound. They leave out the layer's own vibrations and the entropy of its arrangements.", "°C": [200, 300, 400], "forward": {"rev-vdW-DF2_zero_point_change_to_the_top_eV": -0.19, "rev-vdW-DF2_prefactor_over_the_top_at_300_°C_per_s": "5.6e+12", "log10_rate_constant_per_s": {"rev-vdW-DF2": [9.0, 9.7, 10.2], "r²SCAN+rVV10": [8.0, 8.9, 9.5], "optB88-vdW": [7.8, 8.7, 9.3], "RPBE": [8.3, 9.1, 9.7], "range": [1.2, 1.0, 0.9], "range_without_RPBE": [1.2, 1.0, 0.9]}}, "backward": {"rev-vdW-DF2_zero_point_change_to_the_top_eV": -0.04, "rev-vdW-DF2_prefactor_over_the_top_at_300_°C_per_s": "1.7e+13", "log10_rate_constant_per_s": {"rev-vdW-DF2": [-4.4, -1.2, 1.0], "r²SCAN+rVV10": [-6.7, -3.2, -0.7], "optB88-vdW": [-4.9, -1.7, 0.6], "RPBE": [0.3, 2.7, 4.3], "range": [7.0, 5.9, 5.0], "range_without_RPBE": [2.3, 2.0, 1.7]}}, "from_the_gas": {"about": "Of an ideal gas that is trapped at every collision, and then either leaves or takes this step, on 15 sites a nm². It assumes a free way to where the path begins, which may be a ready hole in the layer, so the real chance may be orders of magnitude lower.", "collisions_per_site_and_s_at_10_Pa": [20000.0, 18000.0, 16000.0], "log10_chance_per_collision_if_the_way_in_is_free": {"rev-vdW-DF2": [-2.8, -2.8, -2.8], "r²SCAN+rVV10": [-2.3, -2.4, -2.4], "optB88-vdW": [-3.3, -3.2, -3.1], "RPBE": [-11.1, -9.6, -8.6], "range": [8.8, 7.2, 6.2], "range_without_RPBE": [1.0, 0.8, 0.7]}}}, "in_rev-vdW-DF2": {"apart": {"NH3*": "N to 1 Mo", "H*": "H to 3 Mo", "NH2*": "N to 2 Mo"}, "along_the_path": {"before": {"eV_against_the_top_on_the_structures_mesh": -0.57, "parting_N1–H4_Å": 1.02, "bonded": "N to 1 Mo"}, "top": {"eV_against_the_top_on_the_structures_mesh": 0.0, "parting_N1–H4_Å": 1.34, "bonded": "N to 2 Mo; H to 1 Mo"}, "after": {"eV_against_the_top_on_the_structures_mesh": -1.58, "parting_N1–H4_Å": 2.52, "bonded": "N to 2 Mo; H to 2 Mo"}}, "at_the_top": {"bonds_to_the_slab_Å": {"N1–Mo(s)": [2.23, 2.37], "H4–Mo(s)": [1.87]}, "own_bonds_Å": {"N1–H2": 1.03, "N1–H3": 1.03, "N1–H4": 1.34}, "bader_charge_e": -0.31, "bader_charges_e": {"N1": -1.08, "H2": 0.36, "H3": 0.36, "H4": 0.05}, "work_function_eV": {"the_layer_alone": 3.34, "with_it": 3.28}, "wavenumbers_cm-1": "1282i 187 243 336 425 580 828 991 1459 1620 3291 3366", "to_the_nearest_spectators_Å": ["H3–H(l) 1.79", "H2–H(l) 2.01", "H2–H(l) 2.51"], "structure_Å": "N1 0.00 0.00 1.76; H2 -0.13 -0.86 2.31; H3 0.34 0.73 2.40; H4 -1.15 0.67 1.58; Mo(s) -1.42 -0.02 -0.14; Mo(s) 1.26 -0.15 -0.08; H(l) 1.64 1.95 2.53; H(l) -1.66 -2.13 2.54; H(l) 1.87 -2.28 2.86"}}, "notes": ["Some of the clean face's values are from a cell of another width.", "In RPBE the reactant lies above the free molecule at this structure, so barriers and rates from that state mean little there."], "doubts": ["The barrier to getting through the layer from the gas has no estimate here, and may be what limits this step."], "run_times": ["a search for a fragment's layers with the learned potential PET-MAD (244 atoms): 8,285 s on 16 vCPUs (AMD EPYC).", "anneals by molecular dynamics, and relaxations with a learned potential, and not DFT (164 atoms): 132 s on one shared H100.", "relaxations with a learned potential, and not DFT (164 atoms): 2 s on one shared H100.", "rev-vdW-DF2 relaxation of a slab in our DFT code, 4 runs (164 atoms): 325 to 925 s each on 16 vCPUs (AMD EPYC).", "a run of our DFT code that needed more memory, 2 runs (164 to 168 atoms): 281 to 347 s each on 16 vCPUs (AMD EPYC).", "rev-vdW-DF2 single point on a slab in our DFT code, with a search for lower electronic states, 2 runs (164 to 168 atoms): 272 to 299 s each on 32 vCPUs (AMD EPYC).", "a search for a fragment's poses with the learned potential PET-MAD (104 atoms): 131 s on 16 vCPUs (Intel Xeon).", "a search for a step's saddles with the learned potential PET-MAD, 2 runs (104 to 168 atoms): 1,687 to 2,247 s each on 16 vCPUs (AMD EPYC, Intel Xeon).", "a search for a fragment's poses among spectators with the learned potential PET-MAD (168 atoms): 552 s on 16 vCPUs (Intel Xeon).", "rev-vdW-DF2 search for a saddle and its ends in our DFT code, with the learned potential PET-MAD choosing the steps (168 atoms): 1,996 s on 16 vCPUs (AMD EPYC).", "rev-vdW-DF2 single point on a slab in our DFT code, with a search for lower electronic states, 2 runs (164 atoms): 218 to 1,869 s each on 16 vCPUs (Intel Xeon).", "r²SCAN+rVV10 single point on a slab in our DFT code, with a search for lower electronic states, 2 runs (164 to 168 atoms): 399 to 633 s each on 16 vCPUs (AMD EPYC, Intel Xeon).", "optB88-vdW single point on a slab in our DFT code, with a search for lower electronic states, 2 runs (164 to 168 atoms): 138 to 192 s each on 16 vCPUs (AMD EPYC).", "RPBE single point on a slab in our DFT code, with a search for lower electronic states, 2 runs (164 to 168 atoms): 112 to 348 s each on 16 vCPUs (AMD EPYC, Intel Xeon).", "rev-vdW-DF2 force constants of an adsorbate by finite differences in our DFT code (168 atoms): 1,122 s on 16 vCPUs (AMD EPYC)."]}